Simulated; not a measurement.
{"formula": "Ni7Ir2Cu2", "space_group": "P-1", "property": "electric field gradients and quadrupole couplings", "method": {"name": "r²SCAN", "program": "our DFT code", "known_error": "These runs use our DFT code's usual PAW data, as the ground state did."}, "notes": ["The gradients are for atoms at rest. Vzz is the tensor's principal value of largest size. A coupling is the size of eQVzz/h, for the isotope's tabulated quadrupole moment Q (Stone, IAEA, INDC(NDS)-0833, 2021). A site's number counts its element's sites in the structure's order.", "Spin–orbit coupling is left out, which can move the gradients at and beside Ir. In our tests it moved some heavy elements' by next to nothing, and Bi's in Bi₂Se₃ by over half.", "The gradients are those of the magnetic state, whose order, uneven filling of the orbitals or slight distortion can give a site a gradient or an asymmetry that the structure's symmetry forbids. Where it makes a site's atoms differ, the largest is given. An NQR line leaves out the hyperfine field of that order, which would split it.", "The remaining notes are on the crystal's structure and ground state.", "r²SCAN can give a metal moments that are too large, or that the real one lacks, and can choose the wrong order."], "caution": "Some of these results are doubtful; see the notes after them.", "values": {"sites": {"Ni1": {"Vzz_1e21_V_per_m2": -1.81, "asymmetry": 0.95, "isotope": "61Ni", "quadrupole_coupling_size_MHz": 7.08, "highest_NQR_line_MHz": 4.03}, "Ni2": {"Vzz_1e21_V_per_m2": 2.39, "asymmetry": 0.65, "isotope": "61Ni", "quadrupole_coupling_size_MHz": 9.37, "highest_NQR_line_MHz": 5.01}, "Ni3": {"Vzz_1e21_V_per_m2": -1.74, "asymmetry": 0.51, "isotope": "61Ni", "quadrupole_coupling_size_MHz": 6.84, "highest_NQR_line_MHz": 3.56}, "Ni4": {"Vzz_1e21_V_per_m2": 2.04, "asymmetry": 0.78, "isotope": "61Ni", "quadrupole_coupling_size_MHz": 7.97, "highest_NQR_line_MHz": 4.37}, "Ir": {"Vzz_1e21_V_per_m2": 1.88, "asymmetry": 0.02, "Vzz_axis": "at 41° to its shortest bond (to Ni)", "isotope": "191Ir", "quadrupole_coupling_size_MHz": 37.1, "highest_NQR_line_MHz": 18.5}, "Cu": {"Vzz_1e21_V_per_m2": -0.51, "asymmetry": 0.77, "isotope": "63Cu", "quadrupole_coupling_size_MHz": 2.69, "highest_NQR_line_MHz": 1.47}}}, "structure": {"cell": {"a": 4.381, "b": 5.643, "c": 5.698, "alpha": 107.73, "beta": 97.01, "gamma": 104.88}, "sites": [["Ni", "1a", 0, 0, 0], ["Ni", "2i", 0.1818, 0.735, 0.6427], ["Ni", "2i", 0.2739, 0.0862, 0.4567], ["Ni", "2i", 0.4617, 0.8245, 0.0952], ["Ir", "2i", 0.3636, 0.4504, 0.2729], ["Cu", "2i", 0.0831, 0.3564, 0.8143]], "relaxed_in": "r²SCAN", "starting_structure": "a calculated one from the Alexandria database"}, "ground_state": {"method": "r²SCAN", "program": "our DFT code", "energy_above_hull_meV_per_atom": 52, "magnetic_order": "ferromagnetic"}, "notes_on_the_results": {"notes": ["At Ir, a coarser mesh of k-points changes the gradient by 5%.", "By Löwdin's projections in our DFT code, Ir's d orbitals hold 8.11 electrons, and dxy + dx²−y² − (dxz + dyz)/2 − dz² is −0.06, with z along the axis of Vzz. These counts move charge from anions to cations, so they compare only between sites with like neighbours, and to about 0.03 electron. A positive imbalance makes Vzz more positive, but uneven p orbitals, which aren't counted, often outweigh it.", "The gradient at Ir is less sure than the known error says.", "The gradient at Ni1, Ni2, Ni3 and Ni4 is less sure than the known error says. In our repeats of gradients over 0.3 × 10²¹ V/m² that passed our other checks, our DFT code's and VASP's sizes differed by over a quarter at 17 of 48 sites of Ni, against 4% of the sites of most other elements.", "At Ni1, Ni2, Ni3, Ni4 and Cu, a coarser mesh of k-points may change the gradient by up to a quarter, or by 0.04 × 10²¹ V/m² where it is small.", "Where the asymmetry is near 1, Vzz's sign and axis say little."]}, "run_times": {"this_property": ["Our DFT code, r²SCAN single point with electric field gradients (11 atoms, 1,650 k-points, spin-polarised): 7.8 min on 16 vCPUs (Intel Xeon).", "Our DFT code, r²SCAN single point with electric field gradients on a coarser k-mesh as a check (11 atoms, 768 k-points, spin-polarised): 2.2 min on 16 vCPUs (Intel Xeon).", "Our DFT code, r²SCAN single point (11 atoms, 768 k-points, spin-polarised): 3.8 min on 16 vCPUs (Intel Xeon).", "Together these used 3.7 vCPU-hours."]}}